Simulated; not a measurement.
{"material": "P4/nmm ZrSiS(001) on Pm-3m Sc₃InN(100)", "family": "joints between two conductors", "design": {"substrate": "Sc3InN", "film": "ZrSiS", "fit": 1}, "method": "One abrupt interface between two stoichiometric slabs in vacuum, at 0 K, with the film strained to the substrate. Indices are on the axes of each space group's standard setting. Each crystal was relaxed beforehand in r²SCAN+rVV10 in VASP. The learned potential PET-MAD ranked its faces and endings, and with D3 chose the arrangement, and but for magnetic metals and some other magnets set the film's thinning and inner displacements and each slab's far face, which DFT holds as they are. r²SCAN+rVV10 in our DFT code (PAW, 480 eV, dipole correction) relaxed up to 6 Å on each side of the interface, and the same atoms of each slab alone, for up to three pairs of endings. The values are those of the pair with the highest work of separation less the cost of its two cuts, which is the potential's less what the bare slabs gain in DFT.", "check_against_measurements": {"summary": "The works were compared with published values for 30 pairs. The 6 pairs of solid elements, whose values rest on estimated surface energies, were 0.27 J/m² off (root mean square), but the 24 of a metal on a carbide, nitride or boride, mostly measured as liquid drops and then raised by 28% (the median by which the solid metals' calculated surface energies exceed their liquids' measured surface tensions), were 1.3 J/m² too high on average, and their differences hardly beat predicting none (1.15 against 1.26 J/m²). The work functions of 41 faces, nearly all of elements, were 0.31 eV off, and 0.11 eV too low on average. Works between other compounds, and the distance, are unchecked. About a fifth of the library was added after this comparison: most of its magnets, ordered alloys and semimetals, every crystal of over 24 atoms, and those with Pr, Nd or a noble gas.", "properties": {"work of separation": {"bar": "missed, with an error in a change of 1.18 J/m², against a bar of 0.45 and 1.44 for predicting no change", "least_change_taken_as_resolved": "1.45 J/m²"}, "contact potential": {"bar": "missed, with an error in a change of 0.41 eV, against a bar of 0.30 and 0.82 for predicting no change", "least_change_taken_as_resolved": "0.45 eV"}}}, "warnings": ["Nothing tests how far the two crystals would react in time, or whether this interface could be grown. Other faces, endings or oxygen contents can give very different values."], "caution": "Some of these results are doubtful; see the notes after them.", "substrate": {"formula": "Sc3InN", "space_group": "Pm-3m", "lattice_lengths_A": [4.453, 4.453, 4.453], "face": "(100)", "cells_in_the_ending": 1, "outer_planes_before_relaxing": "Sc₂N, ScIn at 2.2 Å", "on_the_relaxed_bare_face": "each element's outermost atom lies at a depth of 0.0 Å for Sc, 0.1 Å for N and 2.3 Å for In", "bare_work_function_eV": 3.38}, "film": {"formula": "ZrSiS", "space_group": "P4/nmm", "lattice_lengths_A": [3.544, 3.544, 8.116], "face": "(001)", "cells_in_the_ending": 1, "outer_planes_before_relaxing": "S, Zr at 0.9 Å", "on_the_relaxed_bare_face": "each element's outermost atom lies at a depth of 0.0 Å for S, 1.0 Å for Zr and 3.2 Å for Si", "note": "The lattice lengths are the unstrained crystal's, and the bare levels the strained film's.", "bare_work_function_eV": 4.81}, "fit": "8 cells of ZrSiS(001) on 5 of Sc₃InN(100), with [1-10] along [012], in 99.1 Å² and 171 atoms; the film is strained by −0.7% and −0.7% in the plane and +0.8% along its normal", "values": {"work_of_separation_J_per_m2": 1.6, "shortest_distance_across_A": 2.49, "contact_potential_eV": 1.43}, "standard_errors": {}, "definitions": {"work_of_separation_J_per_m2": "The energy to part the interface into two relaxed slabs, with the film still strained.", "shortest_distance_across_A": "The shortest distance between an atom of the substrate and one of the film.", "contact_potential_eV": "The film's work function less the substrate's, on the bare faces that join."}, "search": ["the learned potential PET-MAD, with D3's dispersion, relaxed 32 placings of 2 pairs of endings, and has a work of separation of 1.74 J/m² for this one", "Sc₃InN ends, before relaxing and in one cell of its face, in Sc₂N, ScIn at 2.2 Å", "ZrSiS ends, before relaxing and in one cell of its face, in S, Zr at 0.9 Å"], "other_endings": ["in the same DFT with Sc₃InN ending in ScIn, Sc₂N at 2.2 Å, which ranks 0.48 J/m² behind: contact potential +1.18 eV and work of separation 1.12 J/m², with a bare work function of 3.63 eV for Sc₃InN and S–Sc nearest across (its joined cell's furthest atom, of In, moved 0.25 Å)"], "bonding": "shortest distance across 2.49 Å (S–Sc, the film's atom first); contacts within 1.17 times their covalent radii and 0.7 Å of both atoms' shortest: S–Sc 16.1 per nm² at 2.49–3.11 Å", "structure": {"cell_A": [[4.453, 8.906, 0.0], [-8.906, 4.453, 0.0], [0.0, 0.0, 40.96]], "symbols": "Sc In Sc Sc N Sc In Sc Sc N Sc In Sc Sc N Sc In Sc Sc N Sc In Sc Sc N Sc In Sc Sc N Sc In Sc Sc N Sc In Sc Sc N Sc In Sc Sc N Sc In Sc Sc N Sc In Sc Sc N Sc In Sc Sc N Sc In Sc Sc N Sc In Sc Sc N Sc In Sc Sc N S Zr Si Si Zr S S Zr Si Si Zr S S Zr Si Si Zr S S Zr Si Si Zr S S Zr Si Si Zr S S Zr Si Si Zr S S Zr Si Si Zr S S Zr Si Si Zr S S Zr Si Si Zr S S Zr Si Si Zr S S Zr Si Si Zr S S Zr Si Si Zr S S Zr Si Si Zr S S Zr Si Si Zr S S Zr Si Si Zr S S Zr Si Si Zr S", "substrate_atoms": 75, "positions_from_the_learned_potential_A": [[-2.22, 6.68, 6.52], [-4.45, 4.45, 6.61], [-4.45, 6.68, 8.69], [-2.22, 4.45, 8.69], [-2.23, 6.68, 8.7], [-2.22, 6.68, 10.91], [-4.45, 4.45, 10.95], [-4.45, 6.68, 13.14], [-2.23, 4.45, 13.14], [-2.23, 6.68, 13.14], [-2.22, 6.65, 15.38], [-4.46, 4.43, 15.42], [-4.49, 6.59, 17.65], [-2.14, 4.4, 17.75], [-2.25, 6.56, 17.45], [-2.22, 11.13, 6.52], [-4.45, 8.9, 6.61], [-4.45, 11.13, 8.69], [-2.22, 8.9, 8.69], [-2.23, 11.13, 8.7], [-2.22, 11.13, 10.91], [-4.45, 8.9, 10.95], [-4.45, 11.13, 13.14], [-2.23, 8.91, 13.14], [-2.23, 11.13, 13.14], [-2.21, 11.16, 15.33], [-4.46, 8.9, 15.4], [-4.48, 11.05, 17.71], [-2.17, 8.88, 17.7], [-2.33, 11.01, 17.35], [-6.68, 6.68, 6.52], [-4.45, 13.36, 6.61], [0.0, 2.22, 8.69], [-6.68, 4.45, 8.69], [-6.68, 6.68, 8.7], [-6.68, 6.68, 10.91], [-4.45, 13.36, 10.95], [-0.0, 2.23, 13.14], [-6.68, 4.45, 13.14], [-6.68, 6.68, 13.14], [-6.69, 6.67, 15.38], [-8.89, 4.46, 15.4], [0.11, 2.26, 17.76], [-6.87, 4.35, 17.91], [-6.63, 6.86, 17.44], [2.23, 6.68, 6.52], [-0.0, 4.45, 6.61], [0.0, 6.68, 8.69], [-6.68, 8.9, 8.69], [2.23, 6.68, 8.7], [2.23, 6.68, 10.91], [0.0, 4.45, 10.95], [-0.0, 6.68, 13.14], [-6.68, 8.91, 13.14], [2.23, 6.68, 13.14], [2.2, 6.69, 15.38], [0.01, 4.46, 15.4], [-0.05, 6.7, 17.74], [2.25, 4.55, 17.76], [2.1, 6.76, 17.45], [-2.22, 2.23, 6.52], [-0.0, 8.9, 6.61], [0.0, 11.13, 8.69], [2.23, 8.9, 8.69], [-2.23, 2.22, 8.7], [-2.22, 2.23, 10.91], [0.0, 8.9, 10.95], [-4.45, 2.23, 13.14], [2.23, 8.91, 13.14], [-2.23, 2.23, 13.14], [-2.22, 2.26, 15.39], [-0.01, 8.92, 15.41], [-4.54, 2.43, 17.88], [2.24, 8.98, 17.65], [-2.06, 2.23, 17.44], [0.16, 10.2, 34.44], [-3.18, 3.52, 33.47], [-4.85, 2.96, 31.3], [-2.62, 1.85, 31.31], [0.16, 10.2, 29.14], [-3.18, 3.52, 28.24], [0.16, 10.2, 26.24], [-3.18, 3.52, 25.34], [-4.84, 2.97, 23.19], [-2.62, 1.85, 23.19], [0.17, 10.2, 21.05], [-3.2, 3.54, 19.99], [-2.07, 5.75, 34.44], [-0.95, 7.97, 33.47], [-2.62, 7.41, 31.3], [-0.4, 6.3, 31.31], [-2.07, 5.74, 29.14], [-0.95, 7.97, 28.24], [-2.07, 5.75, 26.24], [-0.95, 7.97, 25.34], [-2.62, 7.42, 23.17], [-0.39, 6.3, 23.15], [-2.07, 5.76, 21.02], [-0.93, 7.99, 19.94], [1.27, 6.86, 34.44], [2.39, 9.09, 33.47], [0.71, 8.53, 31.3], [2.94, 7.42, 31.31], [1.27, 6.86, 29.14], [2.39, 9.08, 28.24], [1.27, 6.86, 26.24], [2.39, 9.09, 25.34], [0.72, 8.52, 23.17], [2.94, 7.4, 23.17], [1.28, 6.85, 21.02], [2.38, 9.07, 20.12], [-4.29, 12.43, 34.44], [-7.63, 5.75, 33.47], [-0.4, 0.73, 31.3], [-7.08, 4.08, 31.31], [-4.29, 12.42, 29.14], [-7.63, 5.74, 28.24], [-4.29, 12.43, 26.24], [-7.63, 5.75, 25.34], [-0.4, 0.73, 23.18], [-7.08, 4.08, 23.18], [-4.29, 12.4, 21.01], [-7.71, 5.71, 20.01], [-0.95, 2.41, 34.44], [0.16, 4.63, 33.47], [-1.51, 4.07, 31.3], [0.72, 2.96, 31.31], [-0.95, 2.4, 29.14], [0.16, 4.63, 28.24], [-0.95, 2.41, 26.24], [0.16, 4.63, 25.34], [-1.51, 4.09, 23.16], [0.7, 2.96, 23.16], [-0.98, 2.41, 21.05], [0.12, 4.58, 19.61], [-6.52, 7.97, 34.44], [-5.4, 10.2, 33.47], [1.83, 5.19, 31.3], [-4.85, 8.53, 31.31], [-6.52, 7.97, 29.14], [-5.41, 10.2, 28.24], [-6.52, 7.97, 26.24], [-5.41, 10.2, 25.34], [1.82, 5.18, 23.15], [-4.85, 8.53, 23.17], [-6.54, 7.96, 21.04], [-5.39, 10.12, 19.97], [-3.18, 9.09, 34.44], [-2.07, 11.31, 33.47], [-3.74, 10.75, 31.3], [-1.51, 9.64, 31.31], [-3.18, 9.08, 29.14], [-2.07, 11.31, 28.24], [-3.18, 9.09, 26.24], [-2.07, 11.31, 25.34], [-3.73, 10.76, 23.18], [-1.5, 9.65, 23.18], [-3.16, 9.1, 21.03], [-1.97, 11.4, 20.07], [-5.41, 4.63, 34.44], [-4.29, 6.86, 33.47], [-5.96, 6.3, 31.3], [-3.74, 5.19, 31.31], [-5.41, 4.63, 29.14], [-4.29, 6.86, 28.24], [-5.41, 4.63, 26.24], [-4.29, 6.86, 25.34], [-5.97, 6.32, 23.19], [-3.73, 5.2, 23.18], [-5.4, 4.67, 21.04], [-4.3, 6.89, 20.11]], "relaxed_positions_A": [[-2.22, 6.68, 6.52], [-4.45, 4.45, 6.61], [-4.45, 6.68, 8.69], [-2.22, 4.45, 8.69], [-2.23, 6.68, 8.7], [-2.22, 6.68, 10.91], [-4.45, 4.45, 10.95], [-4.45, 6.68, 13.14], [-2.23, 4.45, 13.14], [-2.23, 6.68, 13.14], [-2.2, 6.67, 15.37], [-4.46, 4.45, 15.39], [-4.45, 6.67, 17.64], [-2.19, 4.41, 17.77], [-2.24, 6.6, 17.45], [-2.22, 11.13, 6.52], [-4.45, 8.9, 6.61], [-4.45, 11.13, 8.69], [-2.22, 8.9, 8.69], [-2.23, 11.13, 8.7], [-2.22, 11.13, 10.91], [-4.45, 8.9, 10.95], [-4.45, 11.13, 13.14], [-2.23, 8.91, 13.14], [-2.23, 11.13, 13.14], [-2.22, 11.15, 15.34], [-4.44, 8.91, 15.39], [-4.44, 11.05, 17.72], [-2.1, 8.91, 17.72], [-2.23, 11.11, 17.35], [-6.68, 6.68, 6.52], [-4.45, 13.36, 6.61], [0.0, 2.22, 8.69], [-6.68, 4.45, 8.69], [-6.68, 6.68, 8.7], [-6.68, 6.68, 10.91], [-4.45, 13.36, 10.95], [0.0, 2.23, 13.14], [-6.68, 4.45, 13.14], [-6.68, 6.68, 13.14], [-6.7, 6.69, 15.38], [-8.9, 4.45, 15.39], [0.07, 2.24, 17.79], [-6.79, 4.44, 17.81], [-6.63, 6.78, 17.44], [2.23, 6.68, 6.52], [-0.0, 4.45, 6.61], [0.0, 6.68, 8.69], [-6.68, 8.9, 8.69], [2.23, 6.68, 8.7], [2.23, 6.68, 10.91], [0.0, 4.45, 10.95], [0.0, 6.68, 13.14], [-6.68, 8.91, 13.14], [2.23, 6.68, 13.14], [2.22, 6.66, 15.38], [0.01, 4.46, 15.38], [-0.04, 6.67, 17.78], [2.24, 4.52, 17.78], [2.14, 6.73, 17.45], [-2.22, 2.23, 6.52], [-0.0, 8.9, 6.61], [0.0, 11.13, 8.69], [2.23, 8.9, 8.69], [-2.23, 2.22, 8.7], [-2.22, 2.23, 10.91], [0.0, 8.9, 10.95], [-4.45, 2.23, 13.14], [2.23, 8.91, 13.14], [-2.23, 2.23, 13.14], [-2.22, 2.26, 15.37], [-0.0, 8.92, 15.39], [-4.46, 2.38, 17.79], [2.22, 8.93, 17.64], [-2.14, 2.22, 17.44], [0.12, 10.16, 34.54], [-3.22, 3.48, 33.58], [-4.89, 2.92, 31.41], [-2.66, 1.81, 31.41], [0.12, 10.16, 29.25], [-3.22, 3.48, 28.35], [0.12, 10.16, 26.34], [-3.22, 3.48, 25.45], [-4.89, 2.92, 23.25], [-2.67, 1.81, 23.26], [0.13, 10.16, 21.09], [-3.23, 3.49, 20.03], [-2.11, 5.71, 34.54], [-0.99, 7.93, 33.58], [-2.67, 7.37, 31.41], [-0.44, 6.26, 31.41], [-2.11, 5.7, 29.25], [-0.99, 7.93, 28.35], [-2.11, 5.71, 26.34], [-0.99, 7.93, 25.45], [-2.66, 7.38, 23.25], [-0.43, 6.26, 23.22], [-2.11, 5.72, 21.12], [-0.98, 7.94, 19.99], [1.23, 6.82, 34.54], [2.35, 9.05, 33.58], [0.67, 8.49, 31.41], [2.9, 7.38, 31.41], [1.23, 6.82, 29.25], [2.35, 9.04, 28.35], [1.23, 6.82, 26.34], [2.35, 9.04, 25.45], [0.68, 8.49, 23.24], [2.91, 7.37, 23.25], [1.25, 6.81, 21.11], [2.34, 9.04, 20.13], [-4.33, 12.39, 34.54], [-7.67, 5.71, 33.58], [-0.44, 0.69, 31.41], [-7.12, 4.04, 31.41], [-4.33, 12.38, 29.25], [-7.67, 5.7, 28.35], [-4.33, 12.38, 26.34], [-7.67, 5.71, 25.45], [-0.44, 0.69, 23.25], [-7.12, 4.03, 23.24], [-4.34, 12.38, 21.07], [-7.72, 5.68, 20.04], [-0.99, 2.37, 34.54], [0.12, 4.59, 33.58], [-1.55, 4.03, 31.41], [0.68, 2.92, 31.41], [-0.99, 2.36, 29.25], [0.12, 4.59, 28.35], [-0.99, 2.37, 26.34], [0.12, 4.59, 25.45], [-1.55, 4.04, 23.23], [0.67, 2.92, 23.23], [-1.01, 2.37, 21.12], [0.09, 4.54, 19.61], [-6.56, 7.93, 34.54], [-5.45, 10.16, 33.58], [1.79, 5.15, 31.41], [-4.89, 8.49, 31.41], [-6.56, 7.93, 29.25], [-5.45, 10.16, 28.35], [-6.56, 7.93, 26.34], [-5.45, 10.16, 25.45], [1.79, 5.14, 23.23], [-4.89, 8.49, 23.24], [-6.57, 7.92, 21.12], [-5.43, 10.11, 20.0], [-3.22, 9.05, 34.54], [-2.11, 11.27, 33.58], [-3.78, 10.71, 31.41], [-1.55, 9.6, 31.41], [-3.22, 9.04, 29.25], [-2.11, 11.27, 28.35], [-3.22, 9.04, 26.34], [-2.11, 11.27, 25.45], [-3.77, 10.71, 23.24], [-1.55, 9.6, 23.24], [-3.21, 9.04, 21.08], [-2.07, 11.31, 20.12], [-5.45, 4.59, 34.54], [-4.33, 6.82, 33.58], [-6.0, 6.26, 31.41], [-3.78, 5.15, 31.41], [-5.45, 4.59, 29.25], [-4.33, 6.82, 28.35], [-5.45, 4.59, 26.34], [-4.33, 6.82, 25.45], [-6.0, 6.26, 23.25], [-3.78, 5.15, 23.25], [-5.44, 4.61, 21.08], [-4.35, 6.83, 20.13]], "largest_force_eV_per_A": 0.053}, "notes_on_the_results": {"warnings": ["ZrSiS has few states at its Fermi level, which its faces, strain or doping can therefore move, and it's calculated without spin–orbit coupling."]}, "run_times": ["structure search with the learned potential PET-MAD and D3 (171 atoms): 224 s on 16 vCPUs (AMD EPYC).", "r²SCAN+rVV10 relaxation of a slab in our DFT code, 5 runs (75 to 171 atoms): 44 to 540 s each on 16 vCPUs (AMD EPYC).", "r²SCAN+rVV10 single point of a slab in our DFT code, 2 runs (171 atoms): 402 to 613 s each on 60 vCPUs (Intel Xeon).", "r²SCAN+rVV10 single point of a slab in our DFT code, 3 runs (75 to 96 atoms): 110 to 250 s each on 16 vCPUs (AMD EPYC)."]}